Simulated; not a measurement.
{"formula": "Ca2CoTiO6", "space_group": "P2_1/c", "property": "effective masses", "method": {"name": "r²SCAN+U without spin–orbit coupling or phonons, as the bare bands' conductivity masses, averaged over each edge's carriers at 300 K", "program": "The DFT code and BoltzTraP2 26.3.1"}, "notes": ["A carrier's mass is the harmonic mean over directions.", "The distance to the next band is the least at one k-point, among the states within 0.1 eV of the edge.", "The moments are held in their order, which a real crystal may have lost at 300 K. Another order, even of nearly the same energy, can halve or double a heavy mass.", "These masses can depend strongly on the U, and with the same U two codes differed by a quarter in one of our tests. Real carriers in such a crystal may hop as small polarons, which are left out.", "The remaining notes are on the crystal's structure and ground state.", "In our tests on oxides, the gap in r²SCAN with a U missed measured ones by 0.5 eV on average, and was about as often too wide as too narrow.", "r²SCAN+U can choose the wrong magnetic order, or give one to a crystal that really has none."], "caution": "Some of these results are doubtful; see the notes after them.", "structure": {"cell": {"a": 5.293, "b": 5.324, "c": 9.16, "beta": 125.18}, "sites": [["Ca", "4e", 0.2424, 0.036, 0.7494], ["Co", "2a", 0, 0, 0], ["Ti", "2d", 0.5, 0, 0.5], ["O", "4e", 0.1721, 0.2181, 0.4645], ["O", "4e", 0.2468, 0.7096, 0.4644], ["O", "4e", 0.3132, 0.0124, 0.2449]], "relaxed_in": "r²SCAN+U (U = 2.3 eV on Co and 1.4 eV on Ti)", "starting_structure": "a calculated one from the Alexandria database"}, "values": {"electron_mass_mₑ": 2.8, "electron_masses_by_direction_mₑ": {"along b": 2.0, "at 23° from the normal to the bc plane": 2.1, "at 4° from [10−1]": 9.5}, "electron_density_of_states_mass_mₑ": 3.0, "effective_density_of_conduction_states_at_300_K_per_cm3": 1.3e+20, "distance_to_the_next_conduction_band_of_its_spin_eV": 0.0, "hole_mass_mₑ": 7.8, "hole_masses_by_direction_mₑ": {"at 15° from the normal to the bc plane": 6.9, "along b": 8.2, "at 15° from c": 8.4}, "hole_density_of_states_mass_mₑ": 15, "effective_density_of_valence_states_at_300_K_per_cm3": 1.5e+21, "distance_to_the_next_valence_band_of_its_spin_eV": 0.0}, "ground_state": {"method": "r²SCAN+U", "program": "dft", "energy_above_hull_meV_per_atom": 53, "magnetic_order": "antiferromagnetic"}, "notes_on_the_results": {"notes": ["Two bands of one spin meet at the valence top.", "The gap of these bands, 1.45 eV, is well under HSE06's, 2.44, but HSE06 can overstate the gaps of such compounds, so either may be the nearer.", "The magnetic cell is twice as large as the crystal's primitive cell. That folds the bands, so the next band can be the same one, brought from another wavevector."], "on_the_method": {"known_error": "We have no test on magnets or on bands as narrow as its holes', whose masses depend strongly on the functional and the U, and whose real carriers often hop as small polarons."}}, "run_times": {"this_property": ["r²SCAN+U single point with band energies, 9 runs (40 atoms, 96 k-points, spin-polarised): from 43 s (bands at 1 k-point) to 3.8 min (bands at 273 k-points) on 16 vCPUs (AMD EPYC), summing to 20 min.", "BoltzTraP2, band interpolation and Boltzmann transport (40 atoms, 42 bands, 550 irreducible k-points): 37 s on 4 vCPUs (AMD EPYC).", "Together these used 5.4 vCPU-hours."]}}